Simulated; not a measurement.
{"formula": "Nb6FeSn2", "space_group": "P-62m", "property": "relaxed structure and formation energy", "method": {"name": "r²SCAN", "program": "dft", "known_error": "On magnetic metals in our tests, it missed measured formation enthalpies by 0.08 eV per atom and volumes by 2% on average. Its competing phases and elements may have used any of our builds. Put on one zero, their energies agreed within 0.13 meV per atom in nine of ten, but about one magnetic run in fifty ended in another state."}, "notes": ["A learned potential took the relaxation's first steps, and DFT finished it. No distortion of lower symmetry was looked for, except any that an order of spins or orbitals brings, so the crystal may be unstable against one.", "The values with spin–orbit coupling rest on a further run, with no atom moved and the spins started along c. All the others leave it out.", "The hull is built from a list of measured and predicted phases of these elements, in the same method. Most of those were relaxed by a learned potential and then loosely by DFT, which in a few left the potential's cell as it was.", "In our tests the cohesive energies of 22 transition metals missed by 0.4 eV per atom on average, and a compound carries its elements' errors in proportion.", "The states at the Fermi level are averaged over about 0.1 eV.", "A label such as Nb1 counts that element's sites, in the structure's order.", "The formation energy is relative to bcc Nb, ferromagnetic bcc Fe and grey Sn.", "Our list of phases has no other structure of this formula, so none was compared.", "r²SCAN puts the magnetic metals Cr, Fe and Co too low in energy beside many of their compounds, so one that has been made can seem unstable, most of all where that element is among its competing phases. In our tests, the formation energies of CoSb, Co₂P, Zr₂Co, HfCo₂, FeGe, FeSi and Cr₃Si lay about 0.1 to 0.2 eV per atom above measured ones, but those of Pt's alloys with Cr or Fe (CrPt₃, FePt, FePt₃ and Fe₃Pt) lay about as far below. r²SCAN puts grey tin, the reference for Sn, about 0.1 eV per atom too far below white tin, the metal (against the real difference in Mehl et al., arXiv:2010.07168). So a metal's formation energy can be about 0.1 eV too high for each Sn atom, as our fit to measured intermetallics also finds, with a wide scatter. That changes its energy above the hull only where elemental Sn is a competing phase.", "r²SCAN can give a metal moments that are too large, or that the real one lacks, and can choose the wrong order."], "structure": {"cell": {"a": 7.45, "c": 3.414}, "sites": [["Nb", "3f", 0.3904, 0, 0], ["Nb", "3g", 0.7572, 0, 0.5], ["Fe", "1a", 0, 0, 0], ["Sn", "2d", "1/3", "2/3", 0.5]], "relaxed_in": "r²SCAN", "before_relaxation": {"source": "a calculated one from the Alexandria database", "space_group": "P-62m", "cell": {"a": 7.491, "c": 3.426}, "sites": [["Nb", "3f", 0.3877, 0, 0], ["Nb", "3g", 0.7575, 0, 0.5], ["Fe", "1a", 0, 0, 0], ["Sn", "2d", "1/3", "2/3", 0.5]]}}, "values": {"formation_energy_eV_per_atom": -0.066, "energy_above_hull_meV_per_atom": 135, "cohesive_energy_eV_per_atom": 5.6, "band_gap_eV": 0.0, "states_at_fermi_level_per_eV_per_atom": 0.62, "unenhanced_sommerfeld_coefficient_mJ_per_K2_per_mol_of_atoms": 1.47, "density_g_per_cm3": 8.61, "volume_Å3_per_atom": 18.23, "magnetic_order": "antiferromagnetic", "kind_of_order_is_decided_in_this_method": true, "net_moment_μB_per_formula_unit": 0.0, "formation_energy_with_spin_orbit_eV_per_atom": -0.069, "band_gap_with_spin_orbit_eV": 0.0, "states_at_fermi_level_with_spin_orbit_per_eV_per_atom": 0.62, "dimensions_of_bonding": 3, "is_polar": false, "nearest_neighbours_Å": {"Nb–Fe": 2.49, "Nb–Sn": 2.86}, "neighbours": {"Nb1": "4 Sn at 2.86 Å, 1 Fe at 2.91 Å and 8 Nb (4 at 3.06, 2 at 3.22 and 2 at 3.41 Å)", "Nb2": "2 Fe at 2.49 Å (87° apart), 2 Sn at 2.88 Å and 10 Nb at 3.06 to 3.41 Å", "Fe": "9 Nb (6 at 2.49 and 3 at 2.91 Å)", "Sn": "9 Nb (6 at 2.86 and 3 at 2.88 Å) and 2 Sn at 3.41 Å"}, "shortest_distances_of_other_pairs_Å": {"Fe–Fe": 3.41}, "lowest_mixture_of_other_formulas": [{"formula": "Nb3Sn", "space_group": "Pm-3n", "share_of_atoms": 0.889, "formation_energy_eV_per_atom": -0.226, "structure_is_from": "the Materials Project"}, {"formula": "Fe", "share_of_atoms": 0.111}], "energy_above_that_mixture_meV_per_atom": 135}, "run_times": {"relaxation_and_ground_state": ["The learned potential PET-OMat, first guess at the structure, which DFT may not use (9 atoms): 7 s on 4 vCPUs (Intel Xeon).", "r²SCAN single point, 12 runs: from 16 s (9 atoms, 63 k-points, spin-polarised) to 2.0 min (9 atoms, 735 k-points, spin-polarised) on 4 vCPUs (Intel Xeon), summing to 12 min.", "r²SCAN single point, 13 runs (spin-polarised): from 28 s (18 atoms, 180 k-points, light settings) to 4.5 min (36 atoms, 144 k-points, light settings) on 16 vCPUs, summing to 21 min.", "r²SCAN relaxation, 6 runs (spin-polarised): from 14 s (9 atoms, 275 k-points, 6 steps) to 3.5 min (18 atoms, 135 k-points, 8 steps) on 16 vCPUs, summing to 9.4 min.", "r²SCAN relaxation (9 atoms, 275 k-points, 6 steps): 42 s on 4 vCPUs (Intel Xeon).", "r²SCAN single point, 2 runs (9 atoms, spin-polarised, light settings): 65 s (360 k-points) and 76 s (250 k-points) on 4 vCPUs (Intel Xeon).", "r²SCAN single point with band energies (36 atoms, 256 k-points, bands at 56 k-points, spin-polarised): 6.2 min on 16 vCPUs (Intel Xeon).", "r²SCAN single point with density of states (36 atoms, 48 k-points, 384-point k-mesh for the density of states, spin-polarised): 1.8 min on 16 vCPUs (Intel Xeon).", "r²SCAN+SOC single point with density of states (36 atoms, 48 k-points, 384-point k-mesh for the density of states): 5.5 min on 16 vCPUs (Intel Xeon).", "Together these used 13 vCPU-hours."]}}